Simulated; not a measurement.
{"formula": "AgSnTe2", "space_group": "R-3m", "property": "Mössbauer parameters", "of": {"nucleus": "119Sn"}, "method": {"name": "r²SCAN+rVV10", "program": "dft", "known_error": "In our tests its isomer shifts missed 27 measured ones by 0.12 mm/s on average, and its splittings were typically a quarter off, and too large for tin(II)."}, "notes": ["The parameters are for atoms at rest. Velocities are for the γ ray of 23.87 keV. The splitting has the sign of eQVzz, for the excited level's tabulated quadrupole moment Q of −132 mb (Stone, IAEA, INDC(NDS)-0833, 2021).", "The isomer shift is against CaSnO₃ or SnO₂, from the density at the nucleus by a straight line that is fitted to the measured shifts of 27 sites. How well it ranks similar crystals hasn't been tested.", "Spin–orbit coupling is left out, which can move the gradients at and beside Sn and Te. In our tests it moved some heavy elements' by next to nothing, and Bi's in Bi₂Se₃ by over half."], "caution": "The crystal's structure or ground state is in some doubt; see the notes after the results.", "structure": {"cell": {"a": 4.263, "c": 20.75}, "sites": [["Ag", "3a", 0, 0, 0], ["Sn", "3b", 0, 0, 0.5], ["Te", "6c", 0, 0, 0.2539]], "relaxed_in": "r²SCAN+rVV10", "starting_structure": "a calculated one from the Open Quantum Materials Database"}, "values": {"sites": {"Sn": {"isomer_shift_mm_per_s": 2.77, "quadrupole_splitting_mm_per_s": -0.01, "Vzz_1e21_V_per_m2": 0.141, "asymmetry": 0, "Vzz_axis": "along c"}}}, "ground_state": {"method": "r²SCAN+rVV10", "program": "dft", "energy_above_hull_meV_per_atom": 0, "magnetic_order": "none"}, "notes_on_the_results": {"notes": ["By Löwdin's projections, Sn's valence shell holds 1.69 s and 2.11 p electrons, of which the p orbital along the axis of Vzz holds 0.70 electrons, and the two across it 0.70 each on average. These counts move charge from anions to cations, so they compare only between sites with like neighbours, and to about 0.03 electron. In our tests an imbalance of under 0.2 electron followed the gradient poorly. In a few test crystals an s electron was worth about +3.6 mm/s of shift, and a p electron −0.4.", "The remaining notes are on the crystal's structure and ground state.", "Learned potentials relaxed some other structures of this formula and put them higher, and DFT didn't calculate them, so one may still be lower."]}, "run_times": {"this_property": ["r²SCAN+rVV10 single point with electric field gradients, 2 runs (4 atoms): 14 s (4,000 k-points) and 16 s (8,788 k-points) on 16 vCPUs (AMD EPYC).", "r²SCAN+rVV10 single point (4 atoms, 2,048 k-points): 24 s on 4 vCPUs (AMD EPYC).", "Together these used 9.6 vCPU-minutes."]}}